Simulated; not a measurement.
{"material": "amorphous Si₀.₆Pr₀.₄O₁.₈ on SiGe₃", "family": "amorphous insulators on silicon, germanium and other cubic channels", "design": {"channel": "SiGe3", "host": "Si", "guest": "Pr", "share": 0.4, "nitrogen": 0}, "what": "one cell of amorphous Si₀.₆Pr₀.₄O₁.₈", "formula": "Pr16O72Si24", "method": "Quenched from the melt with the learned potential PET-MAD, which also gave the vibrations, and relaxed with its cell in r²SCAN (our DFT code). The gap with vibrations is from one snapshot, so its difference from the gap at rest is noisy. A gap is at Γ. It passes over one filled level for every 20 anions, and up to as many empty ones that are spread over fewer than ten atoms. The optical permittivity is from r²SCAN in VASP.", "check_against_measurements": {"summary": "This method failed its check, against internal photoemission from one group on 12 channels and photoemission from seven groups on silicon. Between channels, a change in the insulator's conduction edge over the channel's valence edge was 0.68 eV off (root mean square), where 0.5 was allowed and predicting no change gives 0.70. A change of insulator was 0.69 eV off for electrons, against 0.64, and 0.87 for holes, against 0.92. Without silica, both were about twice as far off as predicting no change. Against internal photoemission, the conduction edges of insulators other than silica lay 0.5 eV too low on silicon, on average, and 0.5 eV too high on germanium. Barriers for holes were 0.7 eV too high on average, and Al₂O₃'s and HfO₂'s on silicon 0.9 to 2.3 eV too high. Nine of the alloy channels weren't compared, SiGe among them. The channel's gap, which the barrier for electrons subtracts, is unchecked, as are the density, the permittivity and the bonds.", "properties": {}}, "known_limit": "Where our DFT code holds a lanthanide's 4f shell in the core, it uses pslibrary's PAW files with an added f projector. That projector was set by agreement with VASP, so a repeat in VASP isn't wholly independent.", "caveats": ["The learned potential treated Pr as La. DFT has Pr with its 4f shell in the core, so the edges leave out any 4f levels.", "By our own rule, a cell is partly crystallised if its cations' strongest Bragg peak is over half a perfect crystal's. Glassy ones have 0.15 to 0.4 of it, and some lie between.", "The hybrid's gaps of these glasses can miss those of real films by about 2 eV either way. Silica's is 9.9 eV against a measured 8.9 (Afanas'ev and Stesmans, 2000)."], "quench_ps": 13.8, "partly_crystallised": false, "density_g_cm3": 4.08, "optical_permittivity_zz": 2.919, "gap_ev": {"r2scan": 4.784, "hse06": 5.847, "dielectric_dependent_pbe0": 7.486, "dielectric_dependent_pbe0_with_vibrations": 7.406}, "cations": {"Pr": {"anions_around": 7.25, "median_bond_angstrom": 2.495}, "Si": {"anions_around": 4.042, "median_bond_angstrom": 1.628}}, "largest_force_left_ev_angstrom": 0.029, "structure_from_learned_potential": {"lattice_angstrom": [[11.895, 0.0, 0.0], [0.0, 11.895, 0.0], [0.0, 0.0, 11.895]], "sites_fractional": [["O", 0.7425, 0.5316, 0.6858], ["Pr", 0.1226, 0.3995, 0.8061], ["Pr", 0.0382, 0.2607, 0.2792], ["Pr", 0.9887, 0.6594, 0.7415], ["Si", 0.7008, 0.778, 0.2997], ["O", 0.4159, 0.4116, 0.1164], ["O", 0.8587, 0.1962, 0.3725], ["O", 0.3838, 0.1045, 0.9035], ["Si", 0.8476, 0.274, 0.8758], ["O", 0.0004, 0.5267, 0.9054], ["O", 0.5087, 0.9539, 0.4912], ["Si", 0.5175, 0.1199, 0.9316], ["Pr", 0.2456, 0.5658, 0.1626], ["O", 0.1434, 0.4313, 0.3204], ["O", 0.0353, 0.0721, 0.9031], ["O", 0.6099, 0.679, 0.7521], ["O", 0.1795, 0.6945, 0.3201], ["O", 0.3175, 0.7834, 0.8209], ["O", 0.9138, 0.4397, 0.094], ["Pr", 0.9969, 0.7785, 0.2075], ["Si", 0.9315, 0.8395, 0.9058], ["Si", 0.8384, 0.4281, 0.6665], ["Pr", 0.5592, 0.3823, 0.9711], ["Pr", 0.3756, 0.1699, 0.7225], ["O", 0.6939, 0.8544, 0.4178], ["O", 0.4639, 0.3162, 0.5624], ["Si", 0.0225, 0.5066, 0.0373], ["O", 0.8574, 0.9507, 0.8633], ["O", 0.1393, 0.4328, 0.049], ["Pr", 0.5339, 0.1781, 0.4402], ["O", 0.9743, 0.0313, 0.6839], ["Si", 0.2065, 0.446, 0.4389], ["O", 0.9836, 0.8579, 0.028], ["O", 0.0446, 0.6135, 0.1188], ["O", 0.4654, 0.756, 0.4119], ["O", 0.8645, 0.7363, 0.5844], ["Si", 0.4589, 0.7624, 0.2747], ["O", 0.9761, 0.282, 0.9237], ["Si", 0.4122, 0.8506, 0.4975], ["O", 0.0646, 0.1731, 0.4755], ["Si", 0.4088, 0.4768, 0.7588], ["O", 0.0466, 0.8352, 0.8281], ["Si", 0.6468, 0.9396, 0.517], ["Si", 0.6482, 0.5541, 0.7893], ["O", 0.0752, 0.1775, 0.1027], ["O", 0.8039, 0.3464, 0.5673], ["O", 0.1841, 0.5991, 0.7852], ["O", 0.9627, 0.9134, 0.4577], ["Si", 0.3019, 0.1294, 0.3377], ["Si", 0.7978, 0.3714, 0.0984], ["O", 0.2442, 0.6856, 0.9912], ["O", 0.6695, 0.8673, 0.628], ["O", 0.8056, 0.8092, 0.2264], ["O", 0.5455, 0.4591, 0.7662], ["O", 0.225, 0.017, 0.3065], ["Si", 0.2787, 0.6561, 0.8635], ["O", 0.5472, 0.5107, 0.4781], ["O", 0.3314, 0.1349, 0.4683], ["O", 0.5824, 0.8125, 0.2313], ["O", 0.1599, 0.561, 0.4979], ["O", 0.1861, 0.2345, 0.9184], ["O", 0.4897, 0.9273, 0.7794], ["O", 0.3825, 0.8687, 0.2352], ["O", 0.3409, 0.3655, 0.7947], ["O", 0.199, 0.1643, 0.6533], ["O", 0.6837, 0.435, 0.1294], ["O", 0.426, 0.1258, 0.2752], ["Pr", 0.6654, 0.6713, 0.549], ["Si", 0.3796, 0.8691, 0.7307], ["Si", 0.7497, 0.2208, 0.2948], ["O", 0.0188, 0.2781, 0.6687], ["O", 0.6545, 0.3095, 0.3402], ["O", 0.9586, 0.4893, 0.6657], ["O", 0.8409, 0.1533, 0.8133], ["O", 0.2351, 0.2293, 0.2746], ["O", 0.3881, 0.5729, 0.8552], ["Pr", 0.8665, 0.1637, 0.5631], ["Si", 0.9346, 0.0509, 0.8091], ["Si", 0.439, 0.4451, 0.5267], ["Si", 0.1161, 0.6727, 0.4356], ["O", 0.8235, 0.2727, 0.1889], ["O", 0.5612, 0.2087, 0.8391], ["O", 0.4198, 0.7936, 0.6213], ["O", 0.8476, 0.7409, 0.8697], ["O", 0.6872, 0.0678, 0.5219], ["O", 0.8191, 0.3681, 0.7882], ["O", 0.3094, 0.0182, 0.0976], ["O", 0.2892, 0.8847, 0.4683], ["O", 0.6767, 0.5308, 0.9164], ["O", 0.6813, 0.6496, 0.3414], ["Pr", 0.1851, 0.8966, 0.9572], ["Pr", 0.3121, 0.2346, 0.0826], ["Pr", 0.1492, 0.983, 0.5526], ["Si", 0.2683, 0.9406, 0.2015], ["O", 0.5911, 0.0081, 0.9654], ["O", 0.0902, 0.7595, 0.547], ["O", 0.1839, 0.353, 0.5356], ["O", 0.3818, 0.5145, 0.6311], ["O", 0.7666, 0.2987, 0.9832], ["O", 0.9785, 0.6883, 0.3993], ["Pr", 0.5482, 0.0163, 0.161], ["Pr", 0.6618, 0.8589, 0.8235], ["O", 0.5134, 0.1895, 0.0541], ["O", 0.1725, 0.861, 0.1524], ["Pr", 0.5614, 0.4871, 0.2756], ["Si", 0.1164, 0.2435, 0.5819], ["Si", 0.9549, 0.7872, 0.4991], ["Si", 0.0698, 0.1899, 0.9694], ["O", 0.2862, 0.9633, 0.7032], ["O", 0.4318, 0.6423, 0.2237], ["O", 0.6759, 0.109, 0.2684], ["O", 0.3448, 0.451, 0.4219]]}, "structure_after_r2scan": {"lattice_angstrom": [[11.734, -0.401, -0.011], [-0.401, 11.874, -0.347], [-0.011, -0.347, 11.943]], "sites_fractional": [["O", 0.7347, 0.5229, 0.6922], ["Pr", 0.107, 0.4278, 0.798], ["Pr", 0.0427, 0.2555, 0.2757], ["Pr", 0.9626, 0.6713, 0.7556], ["Si", 0.7001, 0.7765, 0.3057], ["O", 0.4454, 0.3816, 0.11], ["O", 0.8627, 0.2084, 0.3741], ["O", 0.3479, 0.0653, 0.9196], ["Si", 0.8608, 0.2701, 0.8685], ["O", 0.9716, 0.5428, 0.9035], ["O", 0.5113, 0.9498, 0.4895], ["Si", 0.493, 0.0721, 0.9199], ["Pr", 0.2278, 0.6151, 0.1468], ["O", 0.1523, 0.4281, 0.3044], ["O", 0.0553, 0.0844, 0.8826], ["O", 0.6169, 0.6755, 0.7635], ["O", 0.1707, 0.7047, 0.3204], ["O", 0.3014, 0.8178, 0.8145], ["O", 0.9229, 0.4305, 0.0919], ["Pr", 0.9903, 0.7943, 0.2273], ["Si", 0.9287, 0.8587, 0.9291], ["Si", 0.83, 0.4236, 0.6713], ["Pr", 0.5738, 0.3537, 0.9655], ["Pr", 0.3383, 0.1898, 0.7606], ["O", 0.7004, 0.8495, 0.4295], ["O", 0.4636, 0.3194, 0.561], ["Si", 0.0089, 0.5244, 0.0302], ["O", 0.8637, 0.9632, 0.8687], ["O", 0.1362, 0.476, 0.0205], ["Pr", 0.5406, 0.1744, 0.4571], ["O", 0.977, 0.0174, 0.67], ["Si", 0.2199, 0.4479, 0.4219], ["O", 0.9789, 0.891, 0.0516], ["O", 0.0236, 0.6326, 0.1188], ["O", 0.4642, 0.7412, 0.425], ["O", 0.8596, 0.7344, 0.586], ["Si", 0.4591, 0.7468, 0.2877], ["O", 0.9929, 0.2878, 0.9146], ["Si", 0.4115, 0.8441, 0.5047], ["O", 0.0641, 0.1665, 0.4636], ["Si", 0.4001, 0.499, 0.7483], ["O", 0.0411, 0.8417, 0.8495], ["Si", 0.6477, 0.9372, 0.5246], ["Si", 0.6454, 0.551, 0.7997], ["O", 0.0957, 0.1884, 0.0881], ["O", 0.7874, 0.3292, 0.5794], ["O", 0.162, 0.6245, 0.7785], ["O", 0.9723, 0.8848, 0.4338], ["Si", 0.3052, 0.1219, 0.3441], ["Si", 0.806, 0.3547, 0.0978], ["O", 0.247, 0.7145, 0.9798], ["O", 0.6625, 0.8697, 0.6354], ["O", 0.801, 0.8124, 0.2277], ["O", 0.5269, 0.4615, 0.7838], ["O", 0.2245, 0.0002, 0.3167], ["Si", 0.2683, 0.6856, 0.8483], ["O", 0.5669, 0.5005, 0.4695], ["O", 0.3319, 0.1231, 0.4741], ["O", 0.58, 0.8083, 0.2442], ["O", 0.1812, 0.5653, 0.4844], ["O", 0.2128, 0.2529, 0.913], ["O", 0.4892, 0.9626, 0.7932], ["O", 0.3807, 0.848, 0.2531], ["O", 0.307, 0.3972, 0.7667], ["O", 0.1931, 0.1706, 0.639], ["O", 0.6922, 0.4151, 0.1265], ["O", 0.4319, 0.1291, 0.285], ["Pr", 0.6622, 0.668, 0.5513], ["Si", 0.3777, 0.8997, 0.732], ["Si", 0.7509, 0.2175, 0.2963], ["O", 0.0242, 0.2893, 0.6531], ["O", 0.6542, 0.3029, 0.3379], ["O", 0.9519, 0.4941, 0.6656], ["O", 0.8568, 0.1522, 0.7933], ["O", 0.2361, 0.2127, 0.2818], ["O", 0.3776, 0.6103, 0.8287], ["Pr", 0.8749, 0.1622, 0.5597], ["Si", 0.9463, 0.049, 0.7964], ["Si", 0.451, 0.4434, 0.5191], ["Si", 0.1175, 0.6679, 0.4363], ["O", 0.8275, 0.2598, 0.1861], ["O", 0.5282, 0.1811, 0.8412], ["O", 0.423, 0.811, 0.6341], ["O", 0.833, 0.7591, 0.8928], ["O", 0.6933, 0.0672, 0.5314], ["O", 0.8261, 0.3665, 0.7937], ["O", 0.3257, 0.9984, 0.1226], ["O", 0.2873, 0.8657, 0.4724], ["O", 0.6829, 0.5213, 0.92], ["O", 0.6793, 0.6475, 0.3402], ["Pr", 0.1938, 0.9142, 0.9696], ["Pr", 0.3276, 0.2162, 0.0996], ["Pr", 0.1579, 0.9882, 0.5383], ["Si", 0.2731, 0.9178, 0.2169], ["O", 0.5778, 0.9765, 0.9726], ["O", 0.0881, 0.7541, 0.5511], ["O", 0.1881, 0.3554, 0.513], ["O", 0.4082, 0.5317, 0.6184], ["O", 0.7779, 0.2776, 0.9777], ["O", 0.9755, 0.6615, 0.4036], ["Pr", 0.542, 0.0059, 0.1653], ["Pr", 0.6656, 0.8619, 0.8293], ["O", 0.508, 0.1556, 0.046], ["O", 0.1772, 0.8377, 0.1531], ["Pr", 0.5634, 0.4719, 0.2667], ["Si", 0.1211, 0.2491, 0.5669], ["Si", 0.9561, 0.7699, 0.4974], ["Si", 0.091, 0.2042, 0.9562], ["O", 0.2952, 0.9901, 0.6891], ["O", 0.426, 0.6268, 0.2268], ["O", 0.6791, 0.0971, 0.2765], ["O", 0.3599, 0.4467, 0.4112]]}, "run_times": ["r²SCAN and HSE06 on the channel's crystal in our DFT code (8 atoms): 227 s on 16 vCPUs (AMD EPYC).", "melt, quench and vibrations of the glass with PET-MAD, 6 runs (112 atoms): 1,250 to 3,687 s each on 4 vCPUs (AMD EPYC, Intel Xeon).", "r²SCAN relaxation of the glass in our DFT code, 6 runs (112 atoms): 266 to 708 s each on 16 vCPUs (Intel Xeon).", "levels of the glass in our DFT code, once with HSE06 and twice with dielectric-dependent PBE0, 6 runs (112 atoms): 241 to 460 s each on 16 vCPUs (AMD EPYC, Intel Xeon).", "melt and quench of the insulator on the channel with PET-MAD, 10 runs (230 atoms): 433 to 1,594 s each on 16 vCPUs (AMD EPYC, Intel Xeon).", "r²SCAN relaxation of the stack in our DFT code, 10 runs (230 atoms): 248 to 857 s each on 16 vCPUs (AMD EPYC, Intel Xeon)."]}